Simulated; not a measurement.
{"formula": "C12H8INO2", "space_group": "Fdd2", "property": "Bader charges", "method": {"name": "r²SCAN+rVV10, with Bader's analysis of the density", "program": "our DFT code", "known_error": "In our tests on over 100 crystals, our DFT code's and VASP's mean charges of an element differed by 0.01 e in the median, and by about 0.3 e at most, in perchlorates, where our DFT code's match a calculation with all the electrons."}, "notes": ["Sites are numbered by element in the order of the structure's list, and are given only where an element's atoms differ by 0.05 e or more.", "A Bader charge is not an oxidation state: in a salt it's usually smaller, and in an alloy it also counts how the atoms share the space.", "Our own script averages the atoms' charges, and gives any maximum of the density on a bond between two like atoms of a non-metal or metalloid to those atoms.", "The values leave out spin–orbit coupling."], "caution": "The crystal's structure or ground state is in some doubt; see the notes after the results.", "structure": {"cell": {"a": 7.836, "b": 18.549, "c": 14.26}, "sites": [["C", "8a", 0, 0, 0], ["C", "8a", 0, 0, 0.103], ["C", "8a", 0, 0, 0.2974], ["C", "8a", 0, 0, 0.8039], ["C", "16b", 0.0128, 0.0653, 0.25], ["C", "16b", 0.0152, 0.0647, 0.1532], ["C", "16b", 0.0951, 0.0514, 0.8523], ["C", "16b", 0.0942, 0.0512, 0.9496], ["H", "16b", 0.0173, 0.1154, 0.2888], ["H", "16b", 0.0248, 0.1155, 0.1163], ["H", "16b", 0.079, 0.3407, 0.2365], ["H", "16b", 0.0806, 0.3414, 0.0649], ["O", "16b", 0.0125, 0.0581, 0.4399], ["N", "8a", 0, 0, 0.3989], ["I", "8a", 0, 0, 0.6566]], "relaxed_in": "r²SCAN+rVV10", "starting_structure": "a measured one from the Crystallography Open Database"}, "values": {"mean_charges_e": {"C": -0.01, "H": 0.08, "O": -0.51, "N": 0.33, "I": 0.17}, "charges_of_unlike_sites_e": {"C1": -0.01, "C2": 0.0, "C3": 0.23, "C4": -0.29, "C5": 0.01, "C6": 0.0, "C7": -0.01, "C8": -0.04}, "mean_basin_volumes_Å3": {"C": 10.7, "H": 5.9, "O": 16.0, "N": 7.1, "I": 43.9}}, "ground_state": {"method": "r²SCAN+rVV10", "program": "our DFT code", "energy_above_hull_meV_per_atom": 388, "magnetic_order": "none"}, "notes_on_the_results": {"notes": ["The remaining notes are on the crystal's structure and ground state.", "Its volume ends 7% smaller than in the measured structure from which it began. The calculation leaves out thermal and zero-point expansion.", "In our tests on crystals of molecules, so narrow a gap in r²SCAN+rVV10 was typically 25 to 40% narrower than HSE06's, which may itself be too narrow."]}, "run_times": {"this_property": ["Our DFT code, r²SCAN+rVV10 single point with Bader charges (48 atoms, 96 k-points): 30 s on 16 vCPUs (AMD EPYC)."]}}